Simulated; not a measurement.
{"step": "Rh(C2H4)2(acac)* → Rh(C2H4)2* + acac*", "covered_by": "CH3*, 10 in the cell, or 6.4 a nm²", "abbreviations": {"acac": "acetylacetonate, C5H7O2"}, "face": "Rh(111)", "about": "Part of a network of reactions for the thermal atomic layer deposition of Rh on itself. The slab was cut from the crystal at rev-vdW-DF2's lattice (a = 3.811 Å), and is 6.6 Å thick, with its lowest 50% of atoms held. In rev-vdW-DF2's tests of this slab with Cl, CO and an adatom, a finer k-mesh than the energies' moved an energy of adsorption by up to 0.01 eV (0.6%), a wider cell (where the site was the same) by 0.04 eV (2.1%), and more held layers by 0.06 eV (3.0%), where the percentages are of those energies' mean size. The clean slab has no moment in rev-vdW-DF2, but r²SCAN+rVV10 has a magnetic state that is 3 meV an atom lower, which isn't used.", "method": "Plane-wave PAW DFT in our DFT code. rev-vdW-DF2 made the structures and vibrations, from starts that learned potentials proposed, and r²SCAN+rVV10, optB88-vdW and RPBE are single points on those structures. optB88-vdW is close kin to rev-vdW-DF2, so their agreement shows little. RPBE has no dispersion, so it binds large fragments too weakly, to the slab and to each other. A star marks what is adsorbed. Energies are electronic, with no zero-point energy unless they say so. PET-MAD ran with D3 dispersion. The slab is Rh100, with its lowest 50 atoms held, in a cell of 1.57 nm² by 25 Å, with a dipole correction. Its k-mesh is 2×2 shifted for structures and 3×3 for energies, which are extrapolated from a Gaussian smearing of 0.2 eV. Each energy had a search for lower electronic states. rev-vdW-DF2's also tested for a magnet, and the other methods have spin only where it found one. In a bond or a structure the slab's atoms are marked (s) and the layer's (l), and z is from the slab's highest atom under the layer alone. Atoms count as bonded within 1.22 times the sum of their covalent radii plus 0.1 Å, and hollows of different stacking aren't told apart. Wavenumbers are with the slab held still, so by the reduced mass the stretch of a bond to one of its atoms is too low, by up to about half where that atom is much the lighter. The layer is held still too, so the stretch of a heavy atom's bond to one of its light atoms can be several times too low. The layer's copies are spectators, and whatever the equation names is added to them. Every structure has that same count, which stay whole on the slab but are arranged anew, and its energy is taken against the layer alone, as its own search arranged it, which needn't be the lowest way. What is added can squeeze the spectators into the rest of a small cell, which can cost more than on a wide face at this coverage. Only a metal atom that is added, bare or in a complex, may bond to spectators, and not if one of its ligands is their like. Any other bond to one counts as another species, and so as another step. Whether such a layer would form, or last at a process's temperature, isn't tested here. Each reactant and product is at its lowest found, in a cell of its own with the whole layer. But Rh(C2H4)2(acac)* was sought by landing the free molecule, so a lower form may lie behind a barrier. A path may pass through such a form, and the values still count from the given one.", "the_layer_alone_in_rev-vdW-DF2": {"copies_by_their_bonds": {"C to 1 Rh": 5, "C to 3 Rh": 5}}, "search": "The learned potential PET-MAD began 32 scans, tried tops in 96 further arrangements of the spectators, and refined the lowest. DFT tried 2 of its lowest paths, and a lower one may exist. Moves between sites, of the spectators too, are taken to be faster than the step.", "known_errors": ["Against 15 barriers of small molecules on Ru, Rh, Ir and NiAl, derived from measurements (three are those of functionals that match molecular beams, one of them RPBE), the mean absolute error was 0.41 eV (46% of the mean size) in rev-vdW-DF2, 0.50 (55%) in r²SCAN+rVV10, 0.35 (39%) in optB88-vdW and 0.16 (18%) in RPBE. On average rev-vdW-DF2 put the 7 from the gas 0.56 eV (77%) too low, the 5 splittings on the surface 0.29 eV (31%) too low and the 3 recombinations 0.28 eV (22%) too high. In rev-vdW-DF2, 29 differences between them of over 0.2 eV (0.87 on average) were 58% off, and 86% had the right sign. So rev-vdW-DF2 missed our pass mark (0.2 eV and 25%, with differences under 50% off and 85% right in sign). RPBE met it. Trends between faces are barely tested. No measured case had a halogen, a precursor or a large ligand, or was on Mo or a silicide.", "In all 26 whole reactions that were checked against tabulated enthalpies (of metal halides, carbonyls and RuO₄), all four methods put the way from the gaseous precursor to the film too far uphill, by a mean 1.6 to 1.9 eV a molecule (47% to 57% of the mean size). Their spread doesn't show this error, and how it's shared among the steps is unknown.", "That check is of clean faces. Among spectators only two values were checked, water's binding among O on Ru and CO's barrier to burning among O on Rh (with 0.44 of a layer, against the measured 0.5), and the mean absolute error was 0.18 eV (20% of the mean size) in rev-vdW-DF2, 0.33 (37%) in r²SCAN+rVV10, 0.18 (21%) in optB88-vdW and 0.27 (30%) in RPBE. These are too few for a pass.", "A lower arrangement may exist. A fragment that is no step's reactant has seldom had such a start.", "Of 161 random states and tops on covered faces, a search twice as long from another seed found one lower by over 0.1 eV for 29 (18%), by 1.12 eV at most, and only a higher one for 25. It found one for 1 of the 2 that had none.", "In 14 random cases with no spin in the narrower cells, VASP's r²SCAN+rVV10 gave the saddles' heights over their two ends within 0.008 eV of this program's on average (1.0% of their mean size), and 0.04 eV at worst."], "outcome": "The top is a saddle that was converged on DFT's forces, with a negative curvature along its mode. DFT relaxations from its two sides gave the structures before and after it. Those could stop at 0.05 eV/Å, so either may be a shelf and no true minimum. The saddle's mode hardly changes the reacting Rh–O distance, so it's mainly another motion, such as a turn, a slide or an approach to the slab.", "top_above_the_reactants_eV": {"covered": {"rev-vdW-DF2": 1.67, "r²SCAN+rVV10": 1.41, "optB88-vdW": 1.75, "RPBE": 3.82, "range": "2.41 eV, 111% of their mean size (0.34 eV without RPBE)"}, "clean": {"rev-vdW-DF2": 0.45, "r²SCAN+rVV10": 0.56, "optB88-vdW": 0.45, "RPBE": 0.38}}, "top_above_the_free_molecule_eV": {"covered": {"rev-vdW-DF2": 0.76, "r²SCAN+rVV10": 0.37, "optB88-vdW": 0.45, "RPBE": 4.29, "range": "3.92 eV, 267% of their mean size (0.39 eV without RPBE)", "signs": "agree"}, "clean": {"rev-vdW-DF2": -2.02, "r²SCAN+rVV10": -2.56, "optB88-vdW": -2.03, "RPBE": 0.85}}, "rise_of_the_top_from_the_clean_face_eV": {"rev-vdW-DF2": 2.78, "r²SCAN+rVV10": 2.93, "optB88-vdW": 2.48, "RPBE": 3.44, "range": "0.96 eV, 33% of their mean size (0.45 eV without RPBE)", "signs": "agree"}, "rates": {"about": "By transition-state theory, at kT/h over the highest in free energy of the top and the two sides, with no tunnelling, diffusion or count of equivalent paths. Where two fragments meet, a constant is per site, and is to be multiplied by both coverages. The adsorbate's atoms vibrate harmonically on a rigid slab, with imaginary modes and those under 50 cm⁻¹ raised to that, which understates the entropy of what is loosely bound. They leave out the layer's own vibrations and the entropy of its arrangements. The products apart have no energy here, so no rise to them is counted.", "°C": [200, 300, 400], "forward": {"rev-vdW-DF2_zero_point_change_to_the_top_eV": -0.04, "rev-vdW-DF2_prefactor_over_the_top_at_300_°C_per_s": "1.7e+10", "log10_rate_constant_per_s": {"rev-vdW-DF2": [-7.0, -4.0, -1.9], "r²SCAN+rVV10": [-4.2, -1.7, 0.0], "optB88-vdW": [-7.9, -4.7, -2.5], "RPBE": [-30.0, -23.0, -18.1], "range": [25.8, 21.3, 18.1], "range_without_RPBE": [3.7, 3.0, 2.5]}}, "from_the_gas": {"about": "Of an ideal gas that is trapped at every collision, and then either leaves or takes this step, on 15 sites a nm². It assumes a free way to where the path begins, which may be a ready hole in the layer, so the real chance may be orders of magnitude lower.", "collisions_per_site_and_s_at_10_Pa": [5000.0, 4600.0, 4200.0], "log10_chance_per_collision_if_the_way_in_is_free": {"rev-vdW-DF2": [-16.2, -14.7, -13.6], "r²SCAN+rVV10": [-12.0, -11.2, -10.6], "optB88-vdW": [-12.8, -11.9, -11.2], "RPBE": [-53.7, -45.7, -40.0], "range": [41.7, 34.5, 29.4], "range_without_RPBE": [4.2, 3.5, 3.0]}}}, "in_rev-vdW-DF2": {"apart": {"Rh(C2H4)2(acac)*": "no bond to the slab"}, "along_the_path": {"before": {"eV_against_the_top_on_the_structures_mesh": -1.06, "parting_Rh1–O27_Å": 2.1, "bonded": "C to 1 Rh (×3); O to 1 Rh (×2)"}, "top": {"eV_against_the_top_on_the_structures_mesh": 0.0, "parting_Rh1–O27_Å": 2.27, "bonded": "Rh to 1 Rh; C to 1 Rh (×2); O to 1 Rh (×2)"}, "after": {"eV_against_the_top_on_the_structures_mesh": -0.19, "parting_Rh1–O27_Å": 3.09, "bonded": "Rh to 2 Rh; C to 1 Rh (×2); O to 1 Rh (×2)"}}, "at_the_top": {"bonds_to_the_slab_Å": {"Rh1–Rh(s)": [2.96], "C18–Rh(s)": [2.15], "O19–Rh(s)": [2.08], "C20–Rh(s)": [2.17], "O27–Rh(s)": [2.15]}, "own_bonds_Å": {"Rh1–C2": 2.09, "Rh1–C5": 2.08, "C2–C5": 1.42, "Rh1–C8": 2.11, "Rh1–C11": 2.09, "C8–C11": 1.42, "C14–C18": 1.51, "C18–O19": 1.33, "C18–C20": 1.48, "C20–C22": 1.43, "C22–C23": 1.5, "Rh1–O27": 2.27, "C22–O27": 1.28}, "bader_charge_e": -0.28, "bader_charges_e": {"Rh1": 0.51, "C2": -0.07, "C5": -0.07, "C8": -0.09, "C11": -0.07, "C14": 0.02, "C18": 0.6, "O19": -1.05, "C20": -0.1, "C22": 0.74, "C23": 0.01, "O27": -1.1}, "work_function_eV": {"the_layer_alone": 4.37, "with_it": 3.97}, "wavenumbers_cm-1": "56i 53 62 93 111 118 129 140 148 158 167 178 226 228 244 253 269 280 303 343 394 413 429 437 466 478 488 510 567 625 683 714 789 807 818 844 865 889 918 925 940 961 972 977 984 990 990 1128 1172 1177 1181 1188 1194 1218 1333 1335 1362 1387 1393 1401 1408 1415 1420 1434 1463 1479 2901 2922 2964 2997 3013 3014 3016 3017 3039 3043 3064 3089 3101 3116 3134", "to_the_nearest_spectators_Å": ["H6–H(l) 1.80", "H12–H(l) 1.80", "O19–H(l) 1.99"], "structure_Å": "Rh1 0.00 0.00 2.73; C2 0.00 1.38 4.30; H3 0.04 0.93 5.29; H4 -0.81 2.11 4.16; C5 1.20 1.50 3.54; H6 1.24 2.27 2.77; H7 2.15 1.18 3.95; C8 -0.37 -1.40 4.27; H9 -0.83 -0.96 5.16; H10 -0.92 -2.25 3.86; C11 1.03 -1.27 4.03; H12 1.56 -2.05 3.50; H13 1.65 -0.72 4.75; C14 -2.49 4.34 2.73; H15 -2.14 4.23 3.77; H16 -3.55 4.64 2.73; H17 -1.89 5.13 2.26; C18 -2.30 3.02 2.01; O19 -1.04 2.59 1.92; C20 -3.42 2.06 2.14; H21 -4.31 2.49 2.61; C22 -3.10 0.73 2.55; C23 -3.66 0.19 3.83; H24 -3.05 0.57 4.67; H25 -4.70 0.52 4.00; H26 -3.61 -0.91 3.86; O27 -2.15 0.07 2.00; Rh(s) 0.92 0.35 -0.05; Rh(s) -3.18 2.69 0.07; Rh(s) -0.47 2.66 -0.08; Rh(s) -1.79 0.34 -0.10; H(l) 2.68 2.96 1.92; H(l) 1.93 -3.25 2.21; H(l) 0.28 4.01 2.36"}}, "notes": ["Rh(C2H4)2(acac)* is bound differently on the clean face (Rh to 2 Rh; C to 1 Rh (×3); O to 1 Rh (×2)), so the two faces' values are of unlike states.", "The two faces' tops are bound in unlike ways, so their difference includes a change of path.", "In RPBE the reactant lies above the free molecule at this structure, so barriers and rates from that state mean little there."], "doubts": ["Some of these results are doubtful; see the notes after them."], "notes_on_the_results": {"doubts": ["On PET-MAD 12 of 112 starts of Rh(C2H4)2(acac)* on the clean face broke up, so it may split as it lands. Its state is only the lowest that stayed whole."]}, "run_times": ["a search for a fragment's layers with the learned potential PET-MAD (200 atoms): 8,396 s on 16 vCPUs (Intel Xeon).", "anneals by molecular dynamics, and relaxations with a learned potential, and not DFT (140 atoms): 121 s on one shared H100.", "relaxations with a learned potential, and not DFT (140 atoms): 2 s on one shared H100.", "rev-vdW-DF2 relaxation of a slab in our DFT code, 4 runs (140 atoms): 254 to 382 s each on 16 vCPUs (Intel Xeon).", "rev-vdW-DF2 single point on a slab in our DFT code, with a search for lower electronic states, 4 runs (140 to 167 atoms): 83 to 1,826 s each on 16 vCPUs (AMD EPYC, Intel Xeon).", "a search for a fragment's poses with the learned potential PET-MAD (127 atoms): 2,050 s on 16 vCPUs (AMD EPYC).", "a search for a step's saddles with the learned potential PET-MAD, 2 runs (127 to 167 atoms): 3,123 to 6,535 s each on 16 vCPUs (AMD EPYC, Intel Xeon).", "a search for a fragment's poses among spectators with the learned potential PET-MAD (167 atoms): 1,931 s on 16 vCPUs (Intel Xeon).", "rev-vdW-DF2 search for a saddle and its ends in our DFT code, with the learned potential PET-MAD choosing the steps (167 atoms): 8,254 s on 16 vCPUs (Intel Xeon).", "r²SCAN+rVV10 single point on a slab in our DFT code, with a search for lower electronic states, 2 runs (140 to 167 atoms): 771 to 1,000 s each on 16 vCPUs (Intel Xeon).", "optB88-vdW single point on a slab in our DFT code, with a search for lower electronic states, 2 runs (140 to 167 atoms): 125 to 183 s each on 16 vCPUs (AMD EPYC, Intel Xeon).", "RPBE single point on a slab in our DFT code, with a search for lower electronic states, 2 runs (140 to 167 atoms): 196 to 363 s each on 16 vCPUs (Intel Xeon).", "rev-vdW-DF2 force constants of an adsorbate by finite differences in our DFT code, 5 runs (167 atoms): 1,074 to 2,200 s each on 16 vCPUs (AMD EPYC, Intel Xeon)."]}